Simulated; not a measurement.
{"formula": "Ba4Ge3S9Cl2", "space_group": "P6_3", "property": "the gap and the moments in a hybrid functional", "method": {"name": "a hybrid functional, starting from the crystal as relaxed in r²SCAN+rVV10", "program": "dft", "settings": {"hybrid": "r2SCAN0"}, "run_in": "r²SCAN0", "as_run": ["The DFT code calculated the crystal as relaxed in r²SCAN+rVV10, with no atom moved, in r²SCAN0, which has 25% exact exchange at every range, with the rest of exchange and correlation from r²SCAN."], "in_general": "Bands and any moments are made self-consistent in the hybrid from the ground state's magnetic order, with atoms held and without spin–orbit coupling. The less a crystal screens, the more exact exchange it needs. In our tests against 125 nonmagnetic solids' measured gaps, HSE06 was mostly nearer where PBE0 gave under 5 eV, which averaged 0.5 too wide. PBE0 was nearer above. Beyond 6.5 eV both fell short. The DFT code gives the levels and the moments, and our own scripts find the band edges among them."}, "notes": ["The DFT code calculated the crystal as relaxed in r²SCAN+rVV10, with no atom moved, in r²SCAN0, which has 25% exact exchange at every range, with the rest of exchange and correlation from r²SCAN."], "values": {"band_gap_by_r²SCAN0_in_eV": 4.73}, "structure": {"cell": {"a": 9.787, "c": 12.058}, "sites": [["Ba", "2b", "1/3", "2/3", 0], ["Ba", "6c", 0.076, 0.3294, 0.6836], ["Ge", "6c", 0.1154, 0.4459, 0.3524], ["S", "6c", 0.0707, 0.7535, 0.9393], ["S", "6c", 0.0863, 0.4241, 0.1738], ["S", "6c", 0.1147, 0.6635, 0.4164], ["Cl", "2a", 0, 0, 0.2196], ["Cl", "2b", "1/3", "2/3", 0.7411]], "relaxed_in": "r²SCAN+rVV10", "starting_structure": "a measured one from the Crystallography Open Database"}, "notes_on_the_results": {"notes": ["Band gap (r²SCAN0): 4.73 eV, indirect, from M to Γ. The least direct gap is 4.78 eV, at Γ. r²SCAN+rVV10's own gap is 3.05 eV, and its least direct gap is 3.10 eV."]}, "run_times": {"this_calculation": ["r²SCAN0 single point with band energies (36 atoms, 2×2×2 k-mesh, bands at 2 k-points): 51 s on 32 vCPUs (AMD EPYC)."]}}